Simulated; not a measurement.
{"formula": "ZrTi", "space_group": "Pnma", "property": "relaxed structure and formation energy", "method": {"name": "r²SCAN", "program": "dft", "known_error": "On alloys and other crystals with few anions or none in our tests, it missed measured formation enthalpies by 0.05 eV per atom and volumes by 1.5% on average. Its competing phases and elements may have used any of our builds. Put on one zero, their energies agreed within 0.13 meV per atom in nine of ten, but about one magnetic run in fifty ended in another state."}, "notes": ["A learned potential took the relaxation's first steps, and DFT finished it. No distortion of lower symmetry was looked for, except any that an order of spins or orbitals brings, so the crystal may be unstable against one.", "The hull is built from a list of measured and predicted phases of these elements, in the same method. Most of those were relaxed by a learned potential and then loosely by DFT, which in a few left the potential's cell as it was.", "In our tests the cohesive energies of 22 transition metals missed by 0.4 eV per atom on average, and a compound carries its elements' errors in proportion.", "The states at the Fermi level are averaged over about 0.1 eV.", "The formation energy is relative to ω-Zr (lower in r²SCAN than its usual form) and ω-Ti (lower in r²SCAN than its usual form)."], "structure": {"cell": {"a": 5.422, "b": 4.884, "c": 6.154}, "sites": [["Zr", "4c", 0.1036, 0.25, 0.1287], ["Ti", "4c", 0.0727, 0.25, 0.6227]], "relaxed_in": "r²SCAN", "before_relaxation": {"source": "a calculated one from the Open Quantum Materials Database", "space_group": "Pnma", "cell": {"a": 5.409, "b": 4.892, "c": 6.114}, "sites": [["Zr", "4c", 0.1063, 0.25, 0.1281], ["Ti", "4c", 0.0737, 0.25, 0.6229]]}}, "values": {"formation_energy_eV_per_atom": 0.055, "energy_above_hull_meV_per_atom": 55, "cohesive_energy_eV_per_atom": 5.13, "band_gap_eV": 0.0, "states_at_fermi_level_per_eV_per_atom": 0.94, "unenhanced_sommerfeld_coefficient_mJ_per_K2_per_mol_of_atoms": 2.21, "density_g_per_cm3": 5.67, "volume_Å3_per_atom": 20.37, "magnetic_order": "none", "dimensions_of_bonding": 3, "is_polar": false, "nearest_neighbours_Å": {"Zr–Ti": 2.98}, "neighbours": {"Zr": "8 Ti at 2.98 to 3.27 Å and 4 Zr (2 at 3.10 and 2 at 3.12 Å) [anticuboctahedron]", "Ti": "8 Zr at 2.98 to 3.27 Å and 4 Ti (2 at 2.98 and 2 at 3.13 Å) [anticuboctahedron]"}, "lowest_mixture_of_other_formulas": [{"formula": "Ti", "share_of_atoms": 0.5}, {"formula": "Zr", "share_of_atoms": 0.5}], "energy_above_that_mixture_meV_per_atom": 55}, "notes_on_the_results": {"notes": ["Another structure of this formula, one from OQMD in space group Amm2, lies 10 meV per atom below the crystal. That structure has a formation energy of 0.045 eV per atom and 20.4 Å³ per atom, and is listed with 10 atoms in its primitive cell. On its own mesh of k-points, that structure's gap is zero in r²SCAN.", "No lower state came from starting with parallel or opposed spins."]}, "run_times": {"relaxation_and_ground_state": ["The learned potential PET-MAD, first guess at the structure, which DFT may not use (8 atoms): 9 s on 4 vCPUs (Intel Xeon).", "r²SCAN single point, 11 runs (8 atoms): from 15 s (54 k-points, spin-polarised) to 75 s (256 k-points, spin-polarised, light settings) on 4 vCPUs (Intel Xeon), summing to 7.2 min.", "r²SCAN single point, 5 runs (spin-polarised, light settings): from 13 s (8 atoms, 256 k-points) to 42 s (16 atoms, 128 k-points) on 16 vCPUs (Intel Xeon), summing to 1.9 min.", "r²SCAN relaxation, 2 runs (8 atoms): 14 s (560 k-points, 4 steps) and 15 s (240 k-points, 7 steps) on 16 vCPUs (Intel Xeon).", "r²SCAN single point with band energies (8 atoms, 256 k-points, bands at 250 k-points): 9 s on 16 vCPUs (Intel Xeon).", "Together these used 71 vCPU-minutes."]}}